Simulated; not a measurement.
{"formula": "Ba2Cu3VS6", "space_group": "C2/c", "property": "infrared spectrum", "method": {"name": "r²SCAN, from the harmonic vibrations at Γ and the Born charges", "program": "dft", "known_error": "In our tests of r²SCAN on 200 measured infrared and Raman lines of 41 crystals, half of the frequencies were within 1.6% and nine in ten within 7%, soft ones worst, but no intensity was compared with a measurement."}, "notes": ["By symmetry, the optical modes are 17Ag + 19Bg, seen in Raman spectra alone; and 16Au + 17Bu, seen in infrared spectra alone.", "Only a few kinds of bond are examined in naming a mode's motion, so it may also stretch others.", "The lines are at their harmonic, transverse frequencies. Stability away from Γ wasn't calculated. Intensities are areas, averaged over directions and for a mole of the formula as it's written. A relative one has the largest as 100, and is null where symmetry forbids the line. Brackets give the direction of the field that is absorbed. Only the main shares of the kinetic energy are given.", "The remaining notes are on the crystal's structure and ground state.", "r²SCAN puts Cu's and Ag's filled d levels too high, so such a compound's gap is typically 0.6 to 1.1 eV too narrow, and can close."], "values": {"infrared_active_lines": 33, "strongest_line_cm-1": 487, "its_intensity_km_per_mol": 474, "total_intensity_km_per_mol": 2764, "highest_polar_longitudinal_frequency_cm-1": 499, "lines": [{"frequency_cm-1": 40, "symmetry": "Bg", "relative_intensity": null, "raman_active": true, "kinetic_energy": "Ba 70%, S 21%"}, {"frequency_cm-1": 44, "symmetry": "Bg", "relative_intensity": null, "raman_active": true, "kinetic_energy": "S 45%, Cu 32%, Ba 19%"}, {"frequency_cm-1": 44, "symmetry": "Bu (⊥ b)", "relative_intensity": 0, "raman_active": false, "kinetic_energy": "Ba 39%, Cu 32%, S 26%"}, {"frequency_cm-1": 45, "symmetry": "Au (∥ b)", "relative_intensity": 0, "raman_active": false, "kinetic_energy": "Ba 78%"}, {"frequency_cm-1": 52, "symmetry": "Bu (⊥ b)", "relative_intensity": 6, "raman_active": false, "kinetic_energy": "Ba 49%, Cu 38%"}, {"frequency_cm-1": 53, "symmetry": "Ag", "relative_intensity": null, "raman_active": true, "kinetic_energy": "Ba 76%, Cu 18%"}, {"frequency_cm-1": 54, "symmetry": "Bg", "relative_intensity": null, "raman_active": true, "kinetic_energy": "Ba 57%, Cu 32%"}, {"frequency_cm-1": 54, "symmetry": "Ag", "relative_intensity": null, "raman_active": true, "kinetic_energy": "Ba 91%"}, {"frequency_cm-1": 56, "symmetry": "Au (∥ b)", "relative_intensity": 0, "raman_active": false, "kinetic_energy": "Cu 49%, Ba 43%"}, {"frequency_cm-1": 62, "symmetry": "Bu (⊥ b)", "relative_intensity": 49, "raman_active": false, "kinetic_energy": "Ba 59%, S 23%, Cu 17%"}, {"frequency_cm-1": 65, "symmetry": "Bg", "relative_intensity": null, "raman_active": true, "kinetic_energy": "Ba 62%, S 19%, Cu 18%"}, {"frequency_cm-1": 69, "symmetry": "Ag", "relative_intensity": null, "raman_active": true, "kinetic_energy": "Ba 79%, Cu 18%"}, {"frequency_cm-1": 75, "symmetry": "Au (∥ b)", "relative_intensity": 32, "raman_active": false, "kinetic_energy": "Ba 51%, Cu 31%, S 16%"}, {"frequency_cm-1": 75, "symmetry": "Bg", "relative_intensity": null, "raman_active": true, "kinetic_energy": "Cu 45%, S 33%, Ba 18%"}, {"frequency_cm-1": 79, "symmetry": "Ag", "relative_intensity": null, "raman_active": true, "kinetic_energy": "Cu 65%, Ba 30%"}, {"frequency_cm-1": 80, "symmetry": "Bu (⊥ b)", "relative_intensity": 4, "raman_active": false, "kinetic_energy": "Cu 67%, S 23%"}, {"frequency_cm-1": 84, "symmetry": "Ag", "relative_intensity": null, "raman_active": true, "kinetic_energy": "Cu 70%, S 20%"}, {"frequency_cm-1": 85, "symmetry": "Au (∥ b)", "relative_intensity": 0, "raman_active": false, "kinetic_energy": "Ba 63%, Cu 36%"}, {"frequency_cm-1": 85, "symmetry": "Bu (⊥ b)", "relative_intensity": 7, "raman_active": false, "kinetic_energy": "S 47%, Ba 32%, Cu 18%"}, {"frequency_cm-1": 88, "symmetry": "Ag", "relative_intensity": null, "raman_active": true, "kinetic_energy": "S 48%, Cu 34%"}, {"frequency_cm-1": 89, "symmetry": "Bg", "relative_intensity": null, "raman_active": true, "kinetic_energy": "Cu 52%, S 30%"}, {"frequency_cm-1": 91, "symmetry": "Bg", "relative_intensity": null, "raman_active": true, "kinetic_energy": "Cu 57%, S 24%, Ba 18%"}, {"frequency_cm-1": 92, "symmetry": "Bu (⊥ b)", "relative_intensity": 23, "raman_active": false, "kinetic_energy": "Cu 45%, S 35%, Ba 18%"}, {"frequency_cm-1": 94, "symmetry": "Au (∥ b)", "relative_intensity": 14, "raman_active": false, "kinetic_energy": "Cu 47%, S 33%"}, {"frequency_cm-1": 96, "symmetry": "Bg", "relative_intensity": null, "raman_active": true, "kinetic_energy": "Cu 63%, S 26%"}, {"frequency_cm-1": 103, "symmetry": "Bu (⊥ b)", "relative_intensity": 5, "raman_active": false, "kinetic_energy": "S 60%, Cu 28%"}, {"frequency_cm-1": 109, "symmetry": "Bg", "relative_intensity": null, "raman_active": true, "kinetic_energy": "Cu 50%, Ba 31%, S 16%"}, {"frequency_cm-1": 113, "symmetry": "Bu (⊥ b)", "relative_intensity": 13, "raman_active": false, "kinetic_energy": "Cu 48%, S 41%"}, {"frequency_cm-1": 116, "symmetry": "Au (∥ b)", "relative_intensity": 19, "raman_active": false, "kinetic_energy": "S 76%"}, {"frequency_cm-1": 118, "symmetry": "Ag", "relative_intensity": null, "raman_active": true, "kinetic_energy": "S 59%, Cu 36%"}, {"frequency_cm-1": 118, "symmetry": "Bg", "relative_intensity": null, "raman_active": true, "kinetic_energy": "S 65%, Cu 28%"}, {"frequency_cm-1": 134, "symmetry": "Au (∥ b)", "relative_intensity": 3, "raman_active": false, "kinetic_energy": "Cu 58%, S 39%"}, {"frequency_cm-1": 138, "symmetry": "Ag", "relative_intensity": null, "raman_active": true, "kinetic_energy": "Cu 68%, S 31%"}, {"frequency_cm-1": 145, "symmetry": "Au (∥ b)", "relative_intensity": 4, "raman_active": false, "kinetic_energy": "Cu 51%, S 43%"}, {"frequency_cm-1": 148, "symmetry": "Ag", "relative_intensity": null, "raman_active": true, "kinetic_energy": "S 79%"}, {"frequency_cm-1": 156, "symmetry": "Bu (⊥ b)", "relative_intensity": 4, "raman_active": false, "kinetic_energy": "S 41%, Cu 30%, V 29%"}, {"frequency_cm-1": 169, "symmetry": "Bg", "relative_intensity": null, "raman_active": true, "kinetic_energy": "S 55%, V 33%"}, {"frequency_cm-1": 185, "symmetry": "Bu (⊥ b)", "relative_intensity": 6, "raman_active": false, "kinetic_energy": "S 45%, Cu 40%, V 15%"}, {"frequency_cm-1": 186, "symmetry": "Ag", "relative_intensity": null, "raman_active": true, "kinetic_energy": "S 64%, V 27%"}, {"frequency_cm-1": 188, "symmetry": "Au (∥ b)", "relative_intensity": 7, "raman_active": false, "kinetic_energy": "S 67%, V 21%"}, {"frequency_cm-1": 206, "symmetry": "Bg", "relative_intensity": null, "raman_active": true, "kinetic_energy": "S 46%, Cu 28%, V 26%"}, {"frequency_cm-1": 223, "symmetry": "Au (∥ b)", "relative_intensity": 0, "raman_active": false, "kinetic_energy": "S 79%, Cu 16%", "motion": "stretches Cu–S"}, {"frequency_cm-1": 227, "symmetry": "Bg", "relative_intensity": null, "raman_active": true, "kinetic_energy": "S 83%, Cu 17%", "motion": "stretches Cu–S"}, {"frequency_cm-1": 229, "symmetry": "Bu (⊥ b)", "relative_intensity": 60, "raman_active": false, "kinetic_energy": "S 74%, Cu 24%", "motion": "stretches Cu–S"}, {"frequency_cm-1": 231, "symmetry": "Bu (⊥ b)", "relative_intensity": 6, "raman_active": false, "kinetic_energy": "S 78%, Cu 16%", "motion": "stretches Cu–S"}, {"frequency_cm-1": 233, "symmetry": "Ag", "relative_intensity": null, "raman_active": true, "kinetic_energy": "S 76%, Cu 20%", "motion": "stretches Cu–S"}, {"frequency_cm-1": 239, "symmetry": "Bg", "relative_intensity": null, "raman_active": true, "kinetic_energy": "S 78%, Cu 22%", "motion": "stretches Cu–S"}, {"frequency_cm-1": 240, "symmetry": "Bu (⊥ b)", "relative_intensity": 11, "raman_active": false, "kinetic_energy": "S 80%, Cu 18%", "motion": "stretches Cu–S"}, {"frequency_cm-1": 247, "symmetry": "Ag", "relative_intensity": null, "raman_active": true, "kinetic_energy": "S 84%, Cu 16%", "motion": "stretches Cu–S"}, {"frequency_cm-1": 255, "symmetry": "Au (∥ b)", "relative_intensity": 2, "raman_active": false, "kinetic_energy": "S 84%", "motion": "stretches Cu–S"}, {"frequency_cm-1": 258, "symmetry": "Bg", "relative_intensity": null, "raman_active": true, "kinetic_energy": "S 85%", "motion": "stretches Cu–S"}, {"frequency_cm-1": 260, "symmetry": "Au (∥ b)", "relative_intensity": 3, "raman_active": false, "kinetic_energy": "S 92%", "motion": "stretches Cu–S"}, {"frequency_cm-1": 266, "symmetry": "Ag", "relative_intensity": null, "raman_active": true, "kinetic_energy": "S 93%", "motion": "stretches Cu–S"}, {"frequency_cm-1": 268, "symmetry": "Au (∥ b)", "relative_intensity": 0, "raman_active": false, "kinetic_energy": "S 89%", "motion": "stretches Cu–S"}, {"frequency_cm-1": 282, "symmetry": "Bu (⊥ b)", "relative_intensity": 0, "raman_active": false, "kinetic_energy": "S 85%", "motion": "stretches Cu–S"}, {"frequency_cm-1": 282, "symmetry": "Ag", "relative_intensity": null, "raman_active": true, "kinetic_energy": "S 93%", "motion": "stretches Cu–S"}, {"frequency_cm-1": 285, "symmetry": "Bg", "relative_intensity": null, "raman_active": true, "kinetic_energy": "S 90%", "motion": "stretches Cu–S"}, {"frequency_cm-1": 323, "symmetry": "Bg", "relative_intensity": null, "raman_active": true, "kinetic_energy": "S 77%, Cu 21%", "motion": "stretches Cu–S"}, {"frequency_cm-1": 325, "symmetry": "Au (∥ b)", "relative_intensity": 50, "raman_active": false, "kinetic_energy": "S 82%, Cu 17%", "motion": "stretches Cu–S"}, {"frequency_cm-1": 328, "symmetry": "Ag", "relative_intensity": null, "raman_active": true, "kinetic_energy": "S 82%, Cu 18%", "motion": "stretches Cu–S"}, {"frequency_cm-1": 329, "symmetry": "Bu (⊥ b)", "relative_intensity": 32, "raman_active": false, "kinetic_energy": "S 81%, Cu 18%", "motion": "stretches Cu–S"}, {"frequency_cm-1": 401, "symmetry": "Au (∥ b)", "relative_intensity": 0, "raman_active": false, "kinetic_energy": "S 98%", "motion": "stretches V–S"}, {"frequency_cm-1": 405, "symmetry": "Ag", "relative_intensity": null, "raman_active": true, "kinetic_energy": "S 98%", "motion": "stretches V–S"}, {"frequency_cm-1": 451, "symmetry": "Bu (⊥ b)", "relative_intensity": 69, "raman_active": false, "kinetic_energy": "V 50%, S 49%", "motion": "stretches V–S"}, {"frequency_cm-1": 456, "symmetry": "Bg", "relative_intensity": null, "raman_active": true, "kinetic_energy": "S 50%, V 49%", "motion": "stretches V–S"}, {"frequency_cm-1": 467, "symmetry": "Ag", "relative_intensity": null, "raman_active": true, "kinetic_energy": "S 53%, V 47%", "motion": "stretches V–S"}, {"frequency_cm-1": 474, "symmetry": "Au (∥ b)", "relative_intensity": 55, "raman_active": false, "kinetic_energy": "S 52%, V 47%", "motion": "stretches V–S"}, {"frequency_cm-1": 487, "symmetry": "Bu (⊥ b)", "relative_intensity": 100, "raman_active": false, "kinetic_energy": "V 51%, S 48%", "motion": "stretches V–S"}, {"frequency_cm-1": 489, "symmetry": "Bg", "relative_intensity": null, "raman_active": true, "kinetic_energy": "V 51%, S 48%", "motion": "stretches V–S"}]}, "structure": {"cell": {"a": 15.148, "b": 8.961, "c": 10.634, "beta": 133.05}, "sites": [["Ba", "8f", 0.1819, 0.0334, 0.0571], ["Cu", "4e", 0, 0.6651, 0.25], ["Cu", "8f", 0.0103, 0.3348, 0.508], ["V", "4e", 0, 0.3609, 0.25], ["S", "8f", 0.1139, 0.5005, 0.9812], ["S", "8f", 0.1214, 0.1871, 0.7399], ["S", "8f", 0.1209, 0.2268, 0.2554]], "relaxed_in": "r²SCAN", "starting_structure": "a calculated one from the Materials Project"}, "ground_state": {"method": "r²SCAN", "program": "dft", "energy_above_hull_meV_per_atom": 23, "magnetic_order": "none"}, "notes_on_the_results": {"notes": ["The Born charges, as means over directions and each element's atoms, are 3.10 for Ba, 0.48 for Cu, 2.03 for V and −1.61 for S. A line's dipole needn't follow from the mean Born charges, since their principal values run from 0.20 to 1.05 for Cu, from 1.27 to 3.34 for V and from −3.01 to −0.41 for S."]}, "run_times": {"this_property": ["r²SCAN DFPT Γ-point phonons, permittivity and Born charges with their ground state (24 atoms, 45 k-points, further k-points of its own for the field's response): 2.7 min on 16 vCPUs (AMD EPYC)."]}}